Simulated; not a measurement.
{"formula": "HfNbMn2", "space_group": "I4/mmm", "property": "magnetic moments under pressure", "method": {"name": "r²SCAN, from cells of slightly less and more volume with the shape and atoms relaxed, at 0 K", "program": "dft", "known_error": "In our tests of r²SCAN on three strongly magnetic metals, the net moment's fall with pressure was within 12% of the measured one in two of them, but three times too small in YFe₂, and in 29 crystals whose d ln m/d ln V was 1 or more, another meta-GGA found no magnetic order in half, and typically differed by a factor of two in the rest."}, "notes": ["r²SCAN can give V, Cr or Mn moments that are too large, or that the real metal lacks, and may then make it far too soft. In one test, on ten metals in which a third or more of the atoms were of those elements and had at least 1 μB, three bulk moduli were 24 to 43% below the measured ones, and the rest within 18%.", "The values leave out spin–orbit coupling.", "The remaining notes are on the crystal's structure and ground state.", "r²SCAN can give a metal moments that are too large, or that the real one lacks, and can choose the wrong order.", "r²SCAN's large moments on Mn made several metals' volumes over 5% too large in our tests."], "caution": "The crystal's structure or ground state is in some doubt; see the notes after the results.", "structure": {"cell": {"a": 4.166, "c": 7.847}, "sites": [["Hf", "2a", 0, 0, 0], ["Nb", "2b", 0, 0, 0.5], ["Mn", "4d", 0, 0.5, 0.25]], "relaxed_in": "r²SCAN", "starting_structure": "a calculated one from the Alexandria database"}, "values": {"log_moment_slope_with_log_volume": 0.75, "hydrostatic_bulk_modulus_GPa": 115}, "ground_state": {"method": "r²SCAN", "program": "dft", "energy_above_hull_meV_per_atom": 125, "magnetic_order": "antiferromagnetic"}, "notes_on_the_results": {"notes": ["With 2% less and more volume (steps of 0.02 in ln V), and the shape and atoms relaxed, in the same magnetic order, the pressure changes by +2.39 and −2.22 GPa, which is a bulk modulus of 115 GPa. Each 1% of volume changes a by 0.28% and c by 0.44%.", "The integral of the spin density's size, which is 2.03 μB per atom, changes by −1.54% when squeezed and by +1.47% when stretched, so d ln m/d ln V is 0.75.", "The remaining notes are on the crystal's structure and ground state.", "The crystal's relaxation began in space group Fm-3m with 4 atoms in the primitive cell, and didn't keep that symmetry.", "Against the structure on which the magnetic orders were first compared, the lowest one's relaxation strains the crystal by up to 17.2%."]}, "run_times": {"this_property": ["r²SCAN relaxation in a fixed cell, 5 runs (8 atoms, 648 k-points, spin-polarised, 1 step): 20 to 36 s each on 16 vCPUs (Intel Xeon), summing to 2.2 min."]}}